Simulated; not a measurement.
{"formula": "K3TlPu2S6", "space_group": "C2/m", "property": "Bader charges", "method": {"name": "r²SCAN+rVV10, with Bader's analysis of the density", "program": "our DFT code", "known_error": "In our tests on over 100 crystals, our DFT code's and VASP's mean charges of an element differed by 0.01 e in the median, and by about 0.3 e at most, in perchlorates, where our DFT code's match a calculation with all the electrons."}, "notes": ["A Bader charge is not an oxidation state: in a salt it's usually smaller, and in an alloy it also counts how the atoms share the space.", "Our own script averages the atoms' charges, and gives any maximum of the density on a bond between two like atoms of a non-metal or metalloid to those atoms.", "The values leave out spin–orbit coupling.", "The remaining notes are on the crystal's structure and ground state.", "A partly filled 5f shell has several states in r²SCAN, and a calculation can end in one that is up to 0.1 eV per atom above the lowest, with another gap and another ranking of the magnetic orders.", "r²SCAN puts the filled 5f levels of plutonium too high and the empty ones too low, so the real gap may be much wider than r²SCAN's.", "r²SCAN+rVV10 can choose the wrong magnetic order, or give one to a crystal that really has none."], "caution": "The crystal's structure or ground state is in some doubt; see the notes after the results.", "structure": {"cell": {"a": 7.243, "b": 12.593, "c": 7.558, "beta": 108.97}, "sites": [["K", "2a", 0, 0, 0], ["K", "4g", 0, 0.3493, 0], ["Tl", "2d", 0, 0.5, 0.5], ["Pu", "4h", 0, 0.1685, 0.5], ["S", "4i", 0.1943, 0, 0.7026], ["S", "8j", 0.2409, 0.1881, 0.2902]], "relaxed_in": "r²SCAN+rVV10", "starting_structure": "a calculated one from the Alexandria database"}, "values": {"mean_charges_e": {"K": 0.81, "Tl": 0.54, "Pu": 1.97, "S": -1.15}, "mean_basin_volumes_Å3": {"K": 21.3, "Tl": 29.4, "Pu": 19.3, "S": 32.3}}, "ground_state": {"method": "r²SCAN+rVV10", "program": "our DFT code", "energy_above_hull_meV_per_atom": 14, "magnetic_order": "ferromagnetic", "kind_of_order_is_decided_in_this_method": false}, "notes_on_the_results": {"notes": ["The remaining notes are on the crystal's structure and ground state.", "The ground state's moments on plutonium are the spins alone, without the orbital moments that spin–orbit coupling brings. The real moments on plutonium, and their order, may be quite different, or they may vanish.", "The magnetic order is undecided, since the lowest states are too close to rank with confidence."]}, "run_times": {"this_property": ["Our DFT code, r²SCAN+rVV10 single point with Bader charges (12 atoms, 120 k-points, spin-polarised): 82 s on 16 vCPUs (Intel Xeon)."]}}